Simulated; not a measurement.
{"formula": "Fr2KInBr6", "space_group": "Fm-3m", "property": "relaxed structure and formation energy", "method": {"name": "r²SCAN+rVV10", "program": "dft", "known_error": "On compounds with a large volume per atom in our tests, it missed measured formation enthalpies by 0.06 eV per atom and volumes by 1.7% on average."}, "notes": ["A learned potential took the relaxation's first steps, and DFT finished it. No distortion of lower symmetry was looked for, except any that an order of spins or orbitals brings, so the crystal may be unstable against one.", "The values with spin–orbit coupling rest on a further run, with no atom moved. All the others leave it out.", "The hull is built from a list of measured and predicted phases of these elements, in the same method. Most of those were relaxed by a learned potential and then loosely by DFT, which in a few left the potential's cell as it was.", "Our list of phases has no other structure of this formula, so none was compared.", "Nearly all the compounds of Fr from which the hull is built are copies of like elements' compounds, so a missing competing phase is likelier than usual.", "Francium has no stable isotope, so this crystal is radioactive.", "The gap of a halide in r²SCAN+rVV10 is typically 25 to 35% too narrow, by our tests."], "values": {"formation_energy_eV_per_atom": -1.644, "energy_above_hull_meV_per_atom": 8, "band_gap_eV": 3.08, "gap_is_direct": true, "least_direct_gap_eV": 3.08, "density_g_per_cm3": 4.75, "volume_Å3_per_atom": 37.7, "magnetic_order": "none", "formation_energy_with_spin_orbit_eV_per_atom": -1.641, "band_gap_with_spin_orbit_eV": 2.98, "least_direct_gap_with_spin_orbit_eV": 2.98, "dimensions_of_bonding": 3, "is_polar": false, "nearest_neighbours_Å": {"In–Br": 2.67, "K–Br": 3.06, "Fr–Br": 4.06}, "neighbours": {"Fr": "12 Br at 4.06 Å [FrBr₁₂ cuboctahedron]", "K": "6 Br at 3.06 Å [KBr₆ octahedron]", "In": "6 Br at 2.67 Å [InBr₆ octahedron]", "Br": "1 In at 2.67 Å, 1 K at 3.06 Å and 4 Fr at 4.06 Å"}, "lowest_mixture_of_other_formulas": [{"formula": "Fr3In2Br9", "space_group": "R-3c", "share_of_atoms": 0.7, "formation_energy_eV_per_atom": -1.51, "structure_is_by_analogy": true}, {"formula": "KBr", "space_group": "Fm-3m", "share_of_atoms": 0.2, "formation_energy_eV_per_atom": -1.979, "structure_is_from": "the Materials Project"}, {"formula": "FrBr", "space_group": "Pm-3m", "share_of_atoms": 0.1, "formation_energy_eV_per_atom": -1.992, "structure_is_by_analogy": true}], "energy_above_that_mixture_meV_per_atom": 8}, "structure": {"cell": {"a": 11.467}, "sites": [["Fr", "8c", 0.25, 0.25, 0.25], ["K", "4a", 0, 0, 0], ["In", "4b", 0.5, 0.5, 0.5], ["Br", "24e", 0.2672, 0, 0]], "relaxed_in": "r²SCAN+rVV10", "before_relaxation": {"source": "a guess, made by putting other elements into another crystal's structure, with its cell estimated from like compounds, by learned potentials and a fit to DFT's volumes", "space_group": "Fm-3m", "cell": {"a": 11.663}, "sites": [["Fr", "8c", 0.25, 0.25, 0.25], ["K", "4a", 0, 0, 0], ["In", "4b", 0.5, 0.5, 0.5], ["Br", "24e", 0.2681, 0, 0]]}}, "notes_on_the_results": {"notes": ["The formation energy is relative to bcc Fr (a calculated form, as the solid has never been made), bcc K, fcc In and solid Br₂.", "The relaxed crystal is itself among the listed phases, one built by analogy with a form of Cs₂KInBr₆.", "No moments survive from a start with parallel spins.", "The band gap is direct, at Γ."]}, "run_times": {"relaxation_and_ground_state": ["The learned potential PET-MAD, first guess at the structure, which DFT may not use (10 atoms): 10 s on 4 vCPUs (AMD EPYC).", "r²SCAN+rVV10 single point, 2 runs (10 atoms): 13 s (16 k-points) and 41 s (3×3×3 k-mesh, spin-polarised) on 4 vCPUs (Intel Xeon).", "r²SCAN+rVV10 relaxation (10 atoms, 3×3×3 k-mesh, 5 steps): 65 s on 4 vCPUs (Intel Xeon).", "r²SCAN+rVV10 relaxation (10 atoms, 5×5×5 k-mesh, 2 steps): 12 s on 16 vCPUs (Intel Xeon).", "r²SCAN+rVV10 single point with band energies, 2 runs (10 atoms, 3×3×3 k-mesh): 13 s (bands at 2 k-points) and 20 s (bands at 22 k-points) on 4 vCPUs (Intel Xeon).", "r²SCAN+rVV10+SOC single point with band energies (10 atoms, 16 k-points, bands at 6 k-points): 36 s on 16 vCPUs (Intel Xeon).", "Together these used 24 vCPU-minutes."]}}